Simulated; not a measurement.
{"formula": "Na3FeB4O9", "space_group": "P2_1/m", "property": "refractive index and optical absorption", "method": {"name": "r²SCAN+U by independent particles, moved to HSE06's gap, without excitons, local fields, phonons or spin–orbit coupling", "program": "dft", "known_error": "We have no test on magnets, and in our tests on 54 other crystals with direct gaps over 1.2 eV, it missed the refractive index measured below the gap by 3% on average."}, "notes": ["In a magnet one shift for all transitions is crude, and those within an ion's own shell, which colour many such crystals, are missing.", "The onsets share the error of HSE06's gap. In our tests on 44 magnetic insulators of 3d metals, HSE06 missed the measured gap, mostly an edge of absorption, by 0.7 eV on average, and was usually too wide.", "The remaining notes are on the crystal's structure and ground state.", "In our tests on oxides, the gap in r²SCAN with a U missed measured ones by 0.5 eV on average, and was about as often too wide as too narrow.", "r²SCAN+U can choose the wrong magnetic order, or give one to a crystal that really has none."], "values": {"refractive_index_at_long_wavelengths": 1.61, "electronic_permittivity": 2.6, "refractive_index_at_589_nm": 1.63, "refractive_index_at_589_nm_by_polarisation": {"at 25° from a": 1.61, "along b": 1.63, "at 15° from c": 1.66}, "birefringence_at_long_wavelengths": 0.05, "birefringence_at_589_nm": 0.053, "abbe_number": 40, "onset_of_direct_absorption_at_1_per_μm_eV": 4.61, "onset_above_band_gap_eV": 0.07, "onset_of_direct_absorption_at_10_per_μm_eV": 5.11, "direct_absorption_at_589_nm_per_μm": 0, "efficiency_of_an_ideal_solar_cell_0.5_μm_thick_by_direct_absorption_percent": 0.0}, "structure": {"cell": {"a": 6.222, "b": 8.763, "c": 6.838, "beta": 99.78}, "sites": [["Na", "2e", 0.0773, 0.25, 0.5035], ["Na", "4f", 0.2521, 0.5331, 0.824], ["Fe", "2e", 0.2857, 0.25, 0.1323], ["B", "2e", 0.4856, 0.25, 0.7756], ["B", "2e", 0.6247, 0.25, 0.4712], ["B", "4f", 0.251, 0.5469, 0.2817], ["O", "2e", 0.2852, 0.25, 0.8586], ["O", "2e", 0.4348, 0.25, 0.5623], ["O", "2e", 0.5755, 0.25, 0.2585], ["O", "4f", 0.132, 0.0819, 0.2199], ["O", "4f", 0.2337, 0.6119, 0.4612], ["O", "4f", 0.3819, 0.6093, 0.1585]], "relaxed_in": "r²SCAN+U (U = 2.5 eV on Fe)", "starting_structure": "a guess, made by putting other elements into another crystal's structure, and relaxing or resizing it with learned potentials"}, "ground_state": {"method": "r²SCAN+U", "program": "dft", "energy_above_hull_meV_per_atom": 0, "magnetic_order": "antiferromagnetic"}, "notes_on_the_results": {"notes": ["Every transition is moved up by 1.17 eV, which makes the least direct gap 4.53 eV, as in HSE06. That is also its band gap.", "The transition across r²SCAN+U's least direct gap is forbidden or nearly so: its Kane energy 2|p|²/m is under 0.01 eV. The first transition at that point whose mean Kane energy is 1 eV or more lies 2.61 eV higher.", "The polarisations' onsets lie close together: their spread, from where one reaches 1 per μm to where all do, is 0.06 eV.", "Up to 12 eV, the mean ε₂, smoothed by 0.1 eV, has peaks of 1.3 at 5.6 eV and 2.1 at 10.3 eV."]}, "run_times": {"this_property": ["HSE06 single point with band energies (68 atoms, 12 k-points, bands at 6 k-points, spin-polarised): 3.0 min on 32 vCPUs (Intel Xeon).", "r²SCAN+U single point with independent-particle optics (68 atoms, 60 k-points, 30-point k-mesh for the optics, 410 bands, k·p interpolation between the k-points, spin-polarised): 5.0 min on 16 vCPUs (Intel Xeon).", "r²SCAN+U single point with independent-particle optics (68 atoms, 60 k-points, 1 k-point for the optics, 117 empty bands, spin-polarised): 2.1 min on 16 vCPUs (Intel Xeon).", "Together these used 3.5 vCPU-hours."]}}